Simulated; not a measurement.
{"formula": "Ca5LaMg4", "space_group": "P4/mmm", "property": "magnetic moments under pressure", "method": {"name": "r²SCAN, from cells of slightly less and more volume with the shape and atoms relaxed, at 0 K", "program": "dft", "known_error": "In our tests of r²SCAN on three strongly magnetic metals, the net moment's fall with pressure was within 12% of the measured one in two of them, but three times too small in YFe₂, and in 29 crystals whose d ln m/d ln V was 1 or more, another meta-GGA found no magnetic order in half, and typically differed by a factor of two in the rest."}, "notes": ["The remaining notes are on the crystal's structure and ground state.", "r²SCAN can give a metal moments that are too large, or that the real one lacks, and can choose the wrong order."], "structure": {"cell": {"a": 3.965, "c": 21.253}, "sites": [["Ca", "1a", 0, 0, 0], ["Ca", "2g", 0, 0, 0.1873], ["Ca", "2g", 0, 0, 0.3746], ["La", "1d", 0.5, 0.5, 0.5], ["Mg", "2h", 0.5, 0.5, 0.0926], ["Mg", "2h", 0.5, 0.5, 0.2826]], "relaxed_in": "r²SCAN", "starting_structure": "a calculated one from the Alexandria database"}, "values": {"log_moment_slope_with_log_volume": 0.39, "hydrostatic_bulk_modulus_GPa": 24.6}, "ground_state": {"method": "r²SCAN", "program": "dft", "energy_above_hull_meV_per_atom": 51, "magnetic_order": "antiferromagnetic"}, "notes_on_the_results": {"notes": ["With 2% less and more volume (steps of 0.02 in ln V), and the shape and atoms relaxed, in the same magnetic order, the pressure changes by +0.51 and −0.48 GPa, which is a bulk modulus of 24.6 GPa. Each 1% of volume changes a by 0.32% and c by 0.37%.", "The integral of the spin density's size, which is 0.18 μB per atom, changes by −0.72% when squeezed and by +0.84% when stretched, so d ln m/d ln V is 0.39."]}, "run_times": {"this_property": ["r²SCAN relaxation in a fixed cell, 5 runs (20 atoms, 162 k-points, spin-polarised): from 32 s (1 step) to 2.7 min (4 steps) on 16 vCPUs (Intel Xeon), summing to 8.1 min."]}}